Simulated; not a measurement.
{"formula": "PbHfO3", "space_group": "Pbam", "property": "relaxed structure and ground state", "method": {"name": "vdW-DF-cx", "program": "VASP 6.6.1", "in_general": "The crystal is relaxed with density functional theory in VASP, a plane-wave PAW code, using vdW-DF-cx, a nonlocal van der Waals functional, with spin. DFT starts from a learned potential's guess (PET-MAD or PET-OMat) where that lies near the starting structure, and from the starting structure too where the guess goes far. A few collinear magnetic orders are tried wherever a moment survives, and the relaxation keeps the starting symmetry unless such an order lowers it. All this is at 0 K, for perfectly ordered crystals, without zero-point energy, spin–orbit coupling or a Hubbard U. VASP gives the energies, forces and stresses, and our own optimiser moves the atoms and the cell, with the stress corrected for the finite cutoff.", "caveats": ["Spin–orbit coupling, which is left out, may narrow this gap. In our tests on 186 insulators with lead, pooled over methods from PBE and r²SCAN to hybrids and G₀W₀, it took 0.3 eV off the gap in the median, and up to 1.4."]}, "values": {"volume_Å3_per_atom": 13.95, "density_g_per_cm3": 10.32, "formation_energy_eV_per_atom": -2.644, "band_gap_eV": 2.62, "least_direct_gap_eV": 2.63, "magnetic_order": "none"}, "structure": {"cell": {"a": 5.832, "b": 11.718, "c": 8.166}, "sites": [["Pb", "4g", 0.2172, 0.1283, 0], ["Pb", "4h", 0.2128, 0.1226, 0.5], ["Hf", "8i", 0.2447, 0.3754, 0.2503], ["O", "4e", 0, 0, 0.2951], ["O", "4f", 0, 0.5, 0.2728], ["O", "4g", 0.207, 0.9057, 0], ["O", "4h", 0.2307, 0.8434, 0.5], ["O", "8i", 0.0262, 0.24, 0.2184]], "relaxed_in": "vdW-DF-cx", "starting_structure": "a measured one from the Crystallography Open Database", "before_relaxation": {"space_group": "Pbam", "cell": {"a": 5.84, "b": 11.706, "c": 8.175}, "sites": [["Pb", "4g", 0.2072, 0.1298, 0], ["Pb", "4h", 0.2114, 0.1232, 0.5], ["Hf", "8i", 0.2421, 0.3745, 0.2545], ["O", "4e", 0, 0, 0.2932], ["O", "4f", 0, 0.5, 0.265], ["O", "4g", 0.1996, 0.9017, 0], ["O", "4h", 0.2329, 0.8439, 0.5], ["O", "8i", 0.028, 0.241, 0.219]]}}, "measured": ["Measured at an unlisted temperature: a = 5.840 Å, b = 11.706 Å and c = 8.175 Å (Philosophical Magazine, Part A 79, 847, 1999; COD 1521291). The relaxed volume is 0.1% smaller. In the measured cell, the relaxed fractional coordinates put every atom within 0.07 Å of its measured place."], "notes_on_the_results": {"notes": ["Relaxed PbHfO₃: space group Pbam, 40 atoms in the primitive cell, 13.95 Å³ per atom, 10.32 g/cm³", "Neighbours: Pb1 has 6 O (4 at 2.48 to 2.61 and 2 at 2.97 Å) [4 more O at 3.11 to 3.15 Å]. Pb2 has 8 O at 2.53 to 2.89 Å [4 more O at 3.27 to 3.35 Å]. Hf has 6 O at 2.05 to 2.14 Å [HfO₆ octahedron, angles 83 to 97°]. O1, O3 and O4 have 2 Hf at 2.08 to 2.12 Å (155 to 160° apart) and 2 Pb at 2.51 to 2.62 Å. O2 has 2 Hf at 2.05 Å (170° apart) and 2 Pb at 2.88 Å. O5 has 2 Hf at 2.05 and 2.14 Å (162° apart) and 3 Pb (1 at 2.48, 1 at 2.89 and 1 at 2.97 Å). The shortest Pb–Hf distance is 3.41 Å and Pb–Pb 3.80 Å.", "Formation energy: −2.644 eV per atom, from fcc Pb (space group Fm-3m), hcp Hf (space group P6_3/mmc) and O₂ molecules.", "Magnetism: no moments survive from a start with parallel spins.", "Band gap (vdW-DF-cx): 2.62 eV, indirect, from the zone-boundary point k = (0.5, 0, 0) to Γ. The least direct gap is 2.63 eV, at Γ. Spin–orbit coupling, which is left out, may narrow this gap. In our tests on 186 insulators with lead, pooled over methods from PBE and r²SCAN to hybrids and G₀W₀, it took 0.3 eV off the gap in the median, and up to 1.4. Here k is in the reciprocal axes of the conventional cell."]}, "run_times": {"this_calculation": ["The learned potential PET-MAD, first guess at the structure, which DFT may not use (40 atoms): 22 s on 4 vCPUs (AMD EPYC).", "VASP, vdW-DF-cx single point, 2 runs (40 atoms): 6.5 min (36 k-points) and 14 min (12 k-points, spin-polarised, light settings) on 32 vCPUs.", "The learned potential PET-OMat, finite-difference Hessian to precondition DFT's relaxation (40 atoms): 13 s on 4 vCPUs (AMD EPYC).", "VASP, vdW-DF-cx relaxation (40 atoms, 12 k-points, 4 steps): 26 min on 32 vCPUs (AMD EPYC).", "VASP, vdW-DF-cx single point with band energies (40 atoms, 16 k-points, bands at 62 k-points): 28 min on 32 vCPUs (Intel Xeon).", "Together these used 39 vCPU-hours."]}}